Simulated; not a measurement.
{"formula": "HgSe", "space_group": "F-43m", "property": "dilute substitutional solute", "of": {"solute": "Mo"}, "method": {"name": "r²SCAN+rVV10 supercell, relaxed in a fixed cell and corrected for its strain", "program": "dft", "known_error": "In pure non-magnetic metals, plain r²SCAN missed 22 measured heats of solution by 0.13 eV on average and up to 0.5, 32 changes of volume by 0.6 Å³ and up to 3.8, with transition metals' the worst, and 18 bindings with a vacancy by 0.07 eV and up to 0.2, and all three heats at saturation were 0.3 to 0.7 eV too high; no compound was checked."}, "notes": ["One atom of Mo took the place of one of Hg or Se in a supercell of 54 atoms that repeats every 13.0 Å, and the atoms were relaxed in the fixed cell. Each of two unlike sites was calculated.", "The values leave out spin–orbit coupling.", "The remaining notes are on the crystal's structure and ground state.", "A real form can lie above another if it is made at high pressure or temperature. DFT can also misrank two forms, as r²SCAN puts rutile above anatase, and hcp Co above bcc."], "caution": "Some of these results are doubtful; see the notes after them.", "structure": {"cell": {"a": 6.145}, "sites": [["Hg", "4a", 0, 0, 0], ["Se", "4c", 0.25, 0.25, 0.25]], "relaxed_in": "r²SCAN+rVV10", "starting_structure": "a measured one from the Crystallography Open Database"}, "values": {"heat_of_solution_from_its_element_eV": null, "heat_of_solution_at_saturation_eV": null, "change_of_volume_Å3_per_solute_atom": null}, "ground_state": {"method": "r²SCAN+rVV10", "program": "dft", "energy_above_hull_meV_per_atom": 24, "magnetic_order": "none"}, "notes_on_the_results": {"notes": ["With the Mo on Hg, a check fails. It seems to shift the Fermi level of so small a supercell, which can make its energy far too high. So the numbers below are only as calculated, and none counts as a value.", "Its heat of solution on Hg is 1.00 eV, counted from bcc Mo (space group Im-3m). That is for the growth of the host that favours the solute most, with a chemical potential, counted from the element at 0 K, of −0.46 eV for Hg, in equilibrium with elemental Se. The heat would be 3.26 eV on Se, in the growth that favours each. So those differences needn't be site preferences. The Mo prefers the site of Hg to that of Se by 2.72 eV where the host is grown poorest in Hg, and the site of Hg to that of Se by 1.80 eV where it is poorest in Se. At saturation the heat on Hg is 2.79 eV, with chemical potentials, counted from the elements at 0 K, of −1.33 eV for Mo and 0.00 eV for Hg, in equilibrium with elemental Hg and solid MoSe₂ from the Materials Project. The higher the heat at saturation, the less dissolves.", "With the Mo on Hg, relaxing moves the nearest atoms: 4 Se by 0.22 Å inwards. The Mo stays on the site, and as nearest neighbours has 4 Se at 2.44 Å. By the cell's stress and the host's bulk modulus, each atom of Mo would swell the crystal by 3.9 Å³, or 14% of a mean atom's volume. The Mo has a moment of 1.41 μB. A real solute's may fluctuate or be screened, which this calculation can't show, and its size and heat depend on it. The cell has a net moment of 2.43 μB, along the solute's.", "With the Mo on Se, a check fails. Of the 37 atoms over 5.1 Å away, it moves 5 by more than the 0.5 Å that is allowed. The largest such move is Hg's 1.21 Å, so the supercell may be too small for it, or the crystal unstable. That bears only on a much dearer site's figure.", "No site between the atoms was calculated. Each cell was relaxed again after the Mo had been pushed 0.3 Å off its place, so that no symmetry could hold it. That lowered the cell's energy by 2.19 eV for the lone Mo on Se, and the results above are for that form. A lower form may still have been missed. Zero-point motion and the entropy of vibrations are left out.", "Only the neutral solute was calculated. The host's bands only touch or overlap slightly, so the real crystal may have a gap, and a charged solute may then cost less.", "The remaining notes are on the crystal's structure and ground state.", "The crystal lies 24 meV per atom above another structure of this formula, one from the Materials Project in space group P3_221.", "The ground state's bands, in r²SCAN+rVV10, touch or overlap only slightly, and that functional can close a real gap."]}, "run_times": {"this_property": ["Choice of a supercell: 4 s on 16 vCPUs (AMD EPYC).", "r²SCAN+rVV10 single point, 3 runs (2 atoms, 15×15×15 k-mesh): 6 s each on 4 vCPUs (AMD EPYC), summing to 18 s.", "r²SCAN+rVV10 single point, 6 runs (54 atoms, spin-polarised): from 28 s (2×2×2 k-mesh) to 16 min (5×5×5 k-mesh) on 16 vCPUs (AMD EPYC), summing to 25 min.", "r²SCAN+rVV10 relaxation in a fixed cell, 9 runs (54 atoms, 2×2×2 k-mesh): from 15 s (4 steps) to 9.3 min (spin-polarised, 26 steps) on 16 vCPUs, summing to 16 min.", "Together these used 11 vCPU-hours.", "Its runs, timed or not, include those on the perfect crystal, but not any shared ones behind its elements' energies and its competing phases."]}}